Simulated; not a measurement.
{"title": "Co-reactant's ligand exchange, on hydroxylated rutile SnO₂(110), with 4.7 terminal OH and 4.7 bridging OH per nm²: first InMe₂(dmp) binds at O–H and loses Me as CH₄; and in this step H₂O replaces the grafted group's Me with OH, releasing CH₄", "sort": "co-reactant's ligand exchange", "process": "Steps of this sort occur in a co-reactant's half-cycle of atomic layer deposition. These molecules and this surface are one of many combinations that were calculated for comparison, and need not be a working process.", "equation": "O–InMe(dmp)* + H₂O → O–In(OH)(dmp)* + CH₄", "notation": "A star marks what is bound to the surface. The atoms before a grafted atom count the surface's hydrogens that its ligands have taken, and it may be bonded to more. Me is methyl and dmp is 3-dimethylaminopropyl.", "surface": "hydroxylated rutile SnO₂(110), with 4.7 terminal OH and 4.7 bridging OH per nm², carrying the product of O–H* + InMe₂(dmp) → O–InMe(dmp)* + CH₄. Its In atom is bonded to two OH of the face's own", "molecules": ["InMe₂(dmp), (3-dimethylaminopropyl)dimethylindium (DADI)", "H₂O, water", "CH₄, methane"], "series": [{"series": "on several surfaces: first InMe₂(dmp) binds at X–H and loses Me as CH₄; and in this step H₂O replaces the grafted group's Me with OH, releasing CH₄", "what_changes": "the surface", "here": "hydroxylated rutile SnO₂(110), with 4.7 terminal OH and 4.7 bridging OH per nm²"}, {"series": "on hydroxylated rutile SnO₂(110), with 4.7 terminal OH and 4.7 bridging OH per nm²: first a precursor of In binds at O–H and loses Me as CH₄; and in this step H₂O replaces the grafted group's Me with OH, releasing CH₄", "what_changes": "the rest of the precursor", "here": "InMe₂(dmp)"}], "method": {"slab": "The slab was cut from the bulk crystal, with 4 trilayers, of which the lowest 2 are held. Water was split on it, at places that were sought with the learned potential PET-MAD and ranked in r²SCAN+rVV10. Its back has the same ending, which is held too. The cell has r²SCAN+rVV10's own lattice constants. Binding on this face changes with the number of layers. On the bare slab, split water is bound about 0.1 eV (6%) more weakly than with five or six. For this record DFT relaxed all but the 90 held atoms of the slab's 202 (InSn₄₈C₆H₃₈NO₁₀₈), in a periodic cell of 11.71 by 11.71 Å at 70° (1.29 nm²) that is 32.5 Å high.", "dft": "Plane-wave PAW DFT in our DFT code, with a cutoff of 540 eV (around which the plane waves fade out), the Γ point alone, Gaussian smearing of 0.01 eV and a dipole correction. Each gas is one molecule in a box, at the same cutoff. Structures were converged on r²SCAN+rVV10's own forces, to 0.03 eV/Å unless a doubt says otherwise, by our optimiser, in which a learned potential only chooses the next point. Each energy is then a single point with a search for lower electronic states, magnetic ones included. The values in HSE06-D3(BJ), rev-vdW-DF2 and RPBE are such single points on r²SCAN+rVV10's structures, and not those methods' own minima or saddles. RPBE has no dispersion term, so can put a state that dispersion binds, as it does a large adsorbed molecule, far too high. The values on a finer k-mesh are single points on the same structures. VASP 6.6.1 repeated r²SCAN+rVV10's single points, with its own PAW datasets and a cutoff of 600 eV.", "search": "Paths were searched with the potential PET-MAD (PET-MAD-S 1.6, learned from r²SCAN without spin), with D3(BJ) added. From 3 choices of reacting atoms it relaxed 222 poses with the bonds half made, tried to climb from 32 of them to saddles, and drove the bonds from 20 other starts, and found 40 paths, repeats included. The choices were of these sorts: at the grafted In, with the molecule's hydrogen going straight to the Me; at the grafted In, with the molecule's proton passed on by an OH bonded to two Sn; at the grafted In, with the molecule's proton passed on by an OH bonded to one In and one Sn. A second learned potential made 169 further searches for saddles and relaxed 200 poses of the adsorbed gas. 7 of the lowest paths were then tried in DFT. The record gives one that runs downhill from the gas if there is one, and otherwise the lowest, preferring those without side reactions. Each saddle has a negative curvature in DFT, and was followed down on both sides. A lower path, or another reaction altogether, may exist. Any barrier between the gas and the path's start wasn't searched for in DFT.", "zero_point_terms": "They are harmonic, from the vibrations of 16 atoms at and around the reacting bonds, with all the others held. Each is for r²SCAN+rVV10's own states, and needn't suit a method whose value is between others.", "warnings": "The optimiser's points go through the program's interface for dynamics, which can warn of a trajectory's energy whenever the search jumps to an unrelated structure. A real change of electronic state at a given structure shows against its single point, and is then listed as a doubt."}, "known_errors": ["This sort of step missed our check against measurements. Against 4 measured apparent activation energies, of silanes with silica's OH and of water with Al–CH₃, with zero-point terms added, r²SCAN+rVV10 was off by 0.27 eV on average (31% of their mean size), and too low in 2. On the same structures the error was 0.26 eV (30%) in HSE06-D3(BJ), 0.28 eV (33%) in rev-vdW-DF2, 0.48 eV (56%) in RPBE. Of 5 differences over 0.3 eV between those cases, r²SCAN+rVV10 had the right sign in 3, and was off by 0.45 eV (55%) on average. One reference was measured in supercritical CO₂, and one is our slope through two measured rates. No barrier of a metal precursor, or on a nitride, was checked. As a rough test of energies, one molecule's ligand exchanges in r²SCAN+rVV10 released this share of a whole cycle's measured heat, which includes the film's condensation: 72% for Al₂O₃.", "In 97 random steps of this kind, searched with one potential, a second search with twice the tries found a path more than 0.1 eV lower, or one with no barrier, in 16, where barriers averaged 0.9 eV. Three slower ones hadn't ended, and neither search can find a mechanism that wasn't among its routes.", "On our structures, mostly of non-metals, VASP's single points repeated 133 of r²SCAN+rVV10's barriers to 0.008 eV on average (1% of their mean size), and 159 reaction energies to 0.012 eV (1%). A finer k-mesh moved such values by under 0.01 eV on average (under 1%), and by 0.17 eV at most.", "Energies are electronic ones, extrapolated to no smearing, with no zero-point, thermal or entropy terms and no spin–orbit coupling. They hold for this slab and coverage, and the slab's size wasn't varied for this case."], "doubts": ["Some of these results are doubtful; see the notes after them."], "reacting_bonds": {"site_and_mechanism": "at the grafted In, with the molecule's hydrogen going straight to the Me", "bonds_to_form": ["H204–C181", "In180–O203"], "bonds_to_break": ["O203–H204", "In180–C181"]}, "outcome": "One saddle was found on the path.", "values": [{"quantity": "barrier", "definition": "The energy of the saddle less that of the adsorbed complex. The path itself starts 0.44 eV above the latter, and no barrier between those two was calculated.", "eV": null}, {"quantity": "saddle's energy from the gas", "definition": "The energy of the saddle less that of the reactants apart. It's negative where the saddle lies below the gas's level.", "eV": null}, {"quantity": "reverse barrier", "definition": "The energy of the saddle less that of the path's end.", "eV": null}, {"quantity": "adsorption energy", "definition": "The energy of the adsorbed complex less that of the reactants apart. It's negative where the gas binds, before it reacts. Only places near the reacting sites were searched.", "eV": {"r²SCAN+rVV10": -0.75, "HSE06-D3(BJ)": -0.71, "rev-vdW-DF2": -0.68, "RPBE": -0.29, "r²SCAN+rVV10 on a finer k-mesh": -0.75, "r²SCAN+rVV10 in VASP": -0.76}, "agreement": "The slab's 3 methods with dispersion agree on the sign, and span 0.07 eV, or 9% of r²SCAN+rVV10's value. RPBE, without dispersion, has the same sign as r²SCAN+rVV10.", "zero_point_term_to_add_eV": {"r²SCAN+rVV10": 0.11}}, {"quantity": "reaction energy", "definition": "The energy of the products apart less that of the reactants apart. It's negative where the step releases energy. The surface after was relaxed from this path's end, and may not be in its lowest form.", "eV": {"r²SCAN+rVV10": -1.01, "HSE06-D3(BJ)": -0.84, "rev-vdW-DF2": -0.85, "RPBE": -0.86, "r²SCAN+rVV10 on a finer k-mesh": -1.01, "r²SCAN+rVV10 in VASP": -1.01}, "agreement": "The slab's 3 methods with dispersion agree on the sign, and span 0.17 eV, or 17% of r²SCAN+rVV10's value. RPBE, without dispersion, has the same sign as r²SCAN+rVV10.", "zero_point_term_to_add_eV": {"r²SCAN+rVV10": 0.05}}, {"quantity": "reaction energy before anything leaves", "definition": "The energy of the path's end less that of the reactants apart.", "eV": {"r²SCAN+rVV10": -1.23, "HSE06-D3(BJ)": -1.07, "rev-vdW-DF2": -1.04, "RPBE": -0.76, "r²SCAN+rVV10 on a finer k-mesh": -1.23, "r²SCAN+rVV10 in VASP": -1.22}, "agreement": "The slab's 3 methods with dispersion agree on the sign, and span 0.19 eV, or 15% of r²SCAN+rVV10's value. RPBE, without dispersion, has the same sign as r²SCAN+rVV10.", "zero_point_term_to_add_eV": {"r²SCAN+rVV10": 0.08}}, {"quantity": "desorption energy of what leaves", "definition": "The energy of the products apart less that of the path's end. It includes the surface's relaxation afterwards, and no barrier to it was searched for.", "eV": {"r²SCAN+rVV10": 0.21, "HSE06-D3(BJ)": 0.23, "rev-vdW-DF2": 0.18, "RPBE": -0.1, "r²SCAN+rVV10 on a finer k-mesh": 0.21, "r²SCAN+rVV10 in VASP": 0.22}, "agreement": "The slab's 3 methods with dispersion agree on the sign, and span 0.05 eV, or 24% of r²SCAN+rVV10's value. RPBE, without dispersion, has the opposite sign to r²SCAN+rVV10.", "zero_point_term_to_add_eV": {"r²SCAN+rVV10": -0.03}}], "notes": ["A separate search over sites and conformers found no product of this equation alone that lies more than 0.05 eV below this path's.", "No rate is given, since the barrier or the vibrations that were calculated don't support one."], "states": {"about": "All of these are r²SCAN+rVV10's, unless a key names another method. An atom's number is its place in the cell, and a bonded neighbour is any atom within about 1.3 times the sum of the covalent radii, which at a saddle can be a mere contact. Energies count from the surface before the step, with any arriving gas far away. An imaginary wavenumber is from DFT's curvature along a direction that the optimiser's model gave, so its size is a lower limit. Stiff vibrations are the harmonic ones above 1300 cm⁻¹, of the atoms around the reacting bonds alone. A slab's gap and edges are those of the whole thin slab at its k-points, surface states and underside included, so they aren't the material's own. Where a molecule has no bound empty level, its LUMO is a state of its box. The dipole is the whole cell's, and is positive where its positive end is on top.", "in_order": [{"state": "the surface before the step", "is": "a minimum", "lengths_Å": {"In180–C181": 2.15}, "bonded_neighbours_Å": {"In180": "C181 2.15, C185 2.15, O172 2.27, O174 2.32, N188 2.57", "C181": "H184 1.09, H182 1.09, H183 1.09, In180 2.15"}, "bader_charges_e": {"In180": 1.46, "C181": -0.38}, "gap_eV": {"r²SCAN+rVV10": 1.29, "HSE06-D3(BJ)": 2.08}, "band_edges_from_the_vacuum_eV": {"r²SCAN+rVV10": {"highest_filled": -5.52, "lowest_empty": -4.22}, "HSE06-D3(BJ)": {"highest_filled": -6.09, "lowest_empty": -4.01}}, "dipole_e_Å": 0.69}, {"state": "the arriving gas", "is": "a molecule of H₂O", "lengths_Å": {"O203–H204": 0.96}, "stiff_vibrations_per_cm": [1642, 3811, 3913], "bonded_neighbours_Å": {"O203": "H204 0.96, H205 0.96", "H204": "O203 0.96"}, "bader_charges_e": {"O203": -1.13, "H204": 0.57}, "homo_lumo_gap_eV": {"r²SCAN+rVV10": 7.22, "HSE06-D3(BJ)": 7.97}}, {"state": "the adsorbed complex", "is": "a minimum off the path, the lowest that was found with the gas whole, which may lie at another site", "energy_eV": -0.75, "lengths_Å": {"O203–H204": 0.98, "H204–O170": 1.75, "O203–H176": 1.75}, "bonded_neighbours_Å": {"O170": "H177 0.97, Sn141 2.04", "H176": "O173 0.99", "O203": "H205 0.96, H204 0.98", "H204": "O203 0.98"}, "bader_charges_e": {"O170": -1.25, "H176": 0.63, "O203": -1.21, "H204": 0.63, "sum over the atoms from the gas": 0.0}, "gap_eV": {"r²SCAN+rVV10": 1.07, "HSE06-D3(BJ)": 1.84}, "dipole_e_Å": 0.49}, {"state": "the path's start", "is": "a minimum", "energy_eV": -0.31, "lengths_Å": {"H204–C181": 3.13, "In180–O203": 2.76, "O203–H204": 0.96, "In180–C181": 2.15}}, {"state": "the saddle", "is": "a saddle", "energy_eV": 0.76, "lengths_Å": {"H204–C181": 1.39, "In180–O203": 2.26, "O203–H204": 1.24, "In180–C181": 2.51}, "angles_deg": {"O203–H204–C181": 169, "In180–C181–H204": 57, "H204–O203–In180": 67, "C181–In180–O203": 67}, "imaginary_wavenumber_per_cm": 1230, "bonded_neighbours_Å": {"In180": "H204 2.10, C185 2.16, C181 2.51, O174 2.24, O203 2.26, O172 2.31, N188 2.52", "C181": "H182 1.09, H183 1.09, H184 1.10, H204 1.39, In180 2.51", "O203": "H205 0.96, H204 1.24, In180 2.26", "H204": "O203 1.24, C181 1.39, In180 2.10"}, "bader_charges_e": {"In180": 1.66, "C181": -0.43, "O203": -1.21, "H204": 0.45}, "gap_eV": {"r²SCAN+rVV10": 0.93, "HSE06-D3(BJ)": 1.73}, "dipole_e_Å": 0.44}, {"state": "the path's end", "is": "a minimum", "energy_eV": -1.23, "lengths_Å": {"H204–C181": 1.09, "In180–O203": 2.06, "O203–H204": 4.16, "In180–C181": 5.42}, "bonded_neighbours_Å": {"In180": "O203 2.06, O172 2.15, O174 2.25, C185 2.16, N188 2.46", "C181": "H182 1.09, H183 1.09, H184 1.09, H204 1.09", "O203": "H205 0.97, In180 2.06", "H204": "C181 1.09"}, "bader_charges_e": {"In180": 1.68, "C181": -0.01, "O203": -1.23, "H204": -0.02}, "gap_eV": {"r²SCAN+rVV10": 1.54, "HSE06-D3(BJ)": 2.32}, "dipole_e_Å": 0.81}, {"state": "the surface after the step", "is": "a minimum", "lengths_Å": {"In180–O203": 2.06}, "stiff_vibrations_per_cm": [1445, 3041, 3111, 3207, 3602, 3704], "bonded_neighbours_Å": {"In180": "O203 2.06, O172 2.15, O174 2.24, C185 2.16, N188 2.46", "O203": "H205 0.97, In180 2.06"}, "bader_charges_e": {"In180": 1.68, "O203": -1.23}, "gap_eV": {"r²SCAN+rVV10": 1.57, "HSE06-D3(BJ)": 2.35}, "band_edges_from_the_vacuum_eV": {"r²SCAN+rVV10": {"highest_filled": -5.57, "lowest_empty": -4.01}, "HSE06-D3(BJ)": {"highest_filled": -6.16, "lowest_empty": -3.8}}, "dipole_e_Å": 0.85}, {"state": "the leaving gas", "is": "a molecule of CH₄", "lengths_Å": {"H204–C181": 1.09}, "bonded_neighbours_Å": {"C181": "H204 1.09, H183 1.09, H184 1.09, H182 1.09", "H204": "C181 1.09"}, "bader_charges_e": {"C181": 0.02, "H204": -0.01}, "homo_lumo_gap_eV": {"r²SCAN+rVV10": 9.73, "HSE06-D3(BJ)": 10.18}}]}, "structures": {"about": "Positions in Å of the reacting groups and the atoms that hold them, with the vacuum along +z. The slab is periodic in its plane, so two bonded atoms may be printed a cell apart. The minima and saddles are r²SCAN+rVV10's.", "the path's start": "O172 3.02 6.78 20.52; O174 5.66 8.71 20.51; In180 4.53 7.52 22.17; C181 3.28 9.17 22.76; H182 3.38 10.00 22.05; H183 2.24 8.87 22.79; H184 3.57 9.52 23.75; C185 5.91 5.88 22.31; N188 3.29 5.85 23.74; O203 6.48 8.91 23.53; H204 6.29 9.83 23.33; H205 7.23 8.69 22.98", "the saddle": "O172 3.07 6.77 20.53; O174 5.61 8.65 20.53; In180 4.73 7.27 22.07; C181 3.12 9.11 22.63; H182 3.14 9.76 21.75; H183 2.31 8.39 22.52; H184 2.82 9.74 23.47; C185 6.12 5.64 22.37; N188 3.45 5.91 23.75; O203 5.47 8.64 23.70; H204 4.37 8.98 23.24; H205 6.15 9.26 23.42", "the path's end": "O172 3.14 6.45 20.51; O174 5.61 8.72 20.51; In180 4.26 7.61 21.92; C181 -0.70 9.66 22.66; H182 0.38 9.76 22.59; H183 -1.11 9.38 21.69; H184 -1.14 10.61 22.97; C185 5.72 6.40 22.96; N188 2.86 6.76 23.75; O203 2.89 9.16 21.86; H204 -0.96 8.90 23.40; H205 3.29 9.99 21.57"}, "notes_on_the_results": {"doubts": ["The path's start lies 0.44 eV above the adsorbed complex. No path up to it was converged, so a higher saddle may lie there. Or a much easier way may start from that complex.", "Another proposed path, which might be lower, came to nothing in DFT. The path has a hump, at which no saddle was found."]}, "run_times": ["search for the lowest product with the learned potential PET-MAD and D3(BJ), 2 runs (205 to 207 atoms): 946 to 1,335 s each on 16 vCPUs (AMD EPYC).", "first guesses at the step's saddles with the learned potential PET-MAD and D3(BJ), 2 runs (205 to 207 atoms): 1,270 to 1,511 s each on 16 vCPUs (AMD EPYC).", "relaxations with a learned potential, and not DFT, 3 runs (200 to 205 atoms): 53 to 80 s each on one shared H100.", "checks of the proposed structures with the learned potential PET-MAD and D3(BJ), 3 runs (205 to 207 atoms): 137 to 574 s each on 8 vCPUs (AMD EPYC, Intel Xeon).", "r²SCAN+rVV10 relaxation in our DFT code, with the learned potential PET-MAD choosing the steps, 17 runs (180 to 205 atoms): 51 to 513 s each on 16 vCPUs (AMD EPYC, Intel Xeon).", "r²SCAN+rVV10 single point in our DFT code, with a search for lower electronic states, 21 runs (180 to 205 atoms): 71 to 472 s each on 16 vCPUs (AMD EPYC, AMD EPYC 9755, Intel Xeon, Intel Xeon 6975P-C, Intel Xeon Platinum 8488C).", "r²SCAN+rVV10 relaxation of a molecule in our DFT code, with the learned potential PET-MAD choosing the steps, 4 runs (3 to 27 atoms): 12 to 97 s each on 8 vCPUs (AMD EPYC, Intel Xeon).", "r²SCAN+rVV10 single point of a molecule in our DFT code, with a search for lower electronic states, 6 runs (3 to 27 atoms): 15 to 103 s each on 8 vCPUs (AMD EPYC, Intel Xeon).", "search for the step's paths with the learned potential PET-MAD and D3(BJ) (205 atoms): 12,212 s on 16 vCPUs (AMD EPYC).", "searches for saddles and their ends with a learned potential, and not DFT, 3 runs (205 atoms): 54 to 465 s each on one shared H100.", "r²SCAN+rVV10 search for saddles and their ends in our DFT code, with the learned potential PET-MAD choosing the steps (205 atoms): 13,828 s on 16 vCPUs (Intel Xeon).", "rev-vdW-DF2 single point of a molecule in our DFT code, with a search for lower electronic states, 2 runs (3 to 5 atoms): 11 to 52 s each on 8 vCPUs (AMD EPYC, Intel Xeon).", "RPBE single point of a molecule in our DFT code, with a search for lower electronic states, 2 runs (3 to 5 atoms): 6 to 13 s each on 8 vCPUs (AMD EPYC, Intel Xeon).", "HSE06-D3(BJ) single point of a molecule in our DFT code, with a search for lower electronic states, 2 runs (3 to 5 atoms): 12 to 59 s each on 8 vCPUs (AMD EPYC, Intel Xeon).", "rev-vdW-DF2 single point in our DFT code, with a search for lower electronic states (202 atoms): 235 s on 16 vCPUs (Intel Xeon).", "RPBE single point in our DFT code, with a search for lower electronic states (202 atoms): 112 s on 16 vCPUs (Intel Xeon).", "HSE06-D3(BJ) single point in our DFT code, with a search for lower electronic states (202 atoms): 24 s on one H100.", "rev-vdW-DF2 single points on 4 structures in our DFT code, with a search for lower electronic states (205 atoms): 419 s on 16 vCPUs (AMD EPYC).", "RPBE single points on 4 structures in our DFT code, with a search for lower electronic states (205 atoms): 417 s on 16 vCPUs (Intel Xeon 6975P-C).", "HSE06-D3(BJ) single points on 4 structures in our DFT code, with a search for lower electronic states (205 atoms): 83 s on one H100.", "r²SCAN+rVV10 single points on 4 structures in our DFT code, with a search for lower electronic states (205 atoms): 1,221 s on 16 vCPUs (AMD EPYC).", "r²SCAN+rVV10 force constants by finite differences in our DFT code, 5 runs (200 to 205 atoms): 867 to 3,839 s each on 16 vCPUs (AMD EPYC, Intel Xeon, Intel Xeon 6975P-C, Intel Xeon Platinum 8488C).", "r²SCAN+rVV10 force constants by finite differences in our DFT code, 2 runs (3 to 5 atoms): 35 to 225 s each on 8 vCPUs (AMD EPYC, Intel Xeon)."]}